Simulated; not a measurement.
{"formula": "PdAl2", "space_group": "Fm-3m", "property": "orbital make-up of the electronic states", "method": {"name": "r²SCAN, with Löwdin's projections of the states", "program": "our DFT code", "known_error": "In our tests on 61 crystals, our DFT code and VASP agreed within 0.05 eV on a centre and 1 point on a share nine times in ten, but another choice of orbitals often changes a share by 10 to 60% of itself, and typically moves a centre by 0.1 eV, or by 0.3 for an early metal's d and 0.7 for a metal's p."}, "notes": ["Our DFT code projects the states on free atoms' orbitals, made orthogonal by Löwdin's method, and our own script averages over energy, so counts and shares are approximate.", "A shell's centre is the mean energy of the middle 80% of its filled states, over all its element's atoms, and its marks are the means around their 10% and 90% points. Its count includes its share of the bonds, so a formally empty shell has one too.", "Energies are from the Fermi level, and states are counted down to −12 eV, or −17 for Al 3p. A shell may have gaps between its marks, so its centre is a mean and needn't be a level. Weight in a distant band can pull a mark far out, and the centre too.", "Densities of states are of both spins, and are converged to about 5%, except beside narrow peaks and in dips. Those at the Fermi level are averaged over about 0.1 eV, so beside a steep edge they take in its tail.", "The rest of the states lies in shells that aren't named, such as most elements' outer s, or in no orbital, as between the atoms. Most metals' empty p shells aren't projected on, so their neighbours' counts and shares take in part of that weight."], "structure": {"cell": {"a": 5.902}, "sites": [["Pd", "4a", 0, 0, 0], ["Al", "8c", 0.25, 0.25, 0.25]], "relaxed_in": "r²SCAN", "starting_structure": "a calculated one from the Materials Project"}, "values": {"filled_shells": {"Pd 4d": {"electrons_per_atom": 9.3, "centre_eV": -4.3, "lower_mark_eV": -5.7, "upper_mark_eV": -3.0}, "Al 3p": {"electrons_per_atom": 2.0, "centre_eV": -3.38, "lower_mark_eV": -7.1, "upper_mark_eV": -0.5}}, "states_at_the_fermi_level_per_eV_per_atom": 0.37, "mean_states_per_eV_per_atom_in_ranges_from_the_fermi_level": {"−1.5 to 0 eV": 0.4, "−0.3 to 0 eV": 0.38, "0 to 0.3 eV": 0.36, "0 to 1.5 eV": 0.31}, "shares_at_the_fermi_level_percent": {"Al 3p": 70, "Pd 4d": 13, "the rest": 16}, "states_at_the_fermi_level_per_eV_per_atom_of_its_element": {"Pd 4d": 0.15, "Al 3p": 0.39}}, "ground_state": {"method": "r²SCAN", "program": "our DFT code", "energy_above_hull_meV_per_atom": 39, "magnetic_order": "none"}, "notes_on_the_results": {"notes": ["Within 1.5 eV of the Fermi level the density of states, per eV and atom and averaged over about 0.1 eV, is highest (0.45) at −1.10 eV. Within 1.5 eV of the Fermi level it is lowest (0.19) at the upper end of that range."]}, "run_times": {"this_property": ["Our DFT code, r²SCAN single point with density of states (3 atoms, 10×10×10 k-mesh, 19×19×19 k-mesh for the density of states): 3 s on 4 vCPUs (AMD EPYC)."]}}